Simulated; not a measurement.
{"formula": "NaHg2F8", "space_group": "C2/m", "property": "band gap", "method": {"name": "HSE06, without phonons or spin–orbit coupling", "program": "dft", "known_error": "In our tests HSE06 left no gap in two magnets that are measured to have one of about 1 eV or more."}, "notes": ["The calculation keeps the crystal's symmetry, so it could miss a gap that needs orbitals or charges to order, or atoms to pair.", "The remaining notes are on the crystal's structure and ground state.", "Without a U, r²SCAN+rVV10 can turn an insulating oxide or halide with moments into a metal.", "r²SCAN+rVV10 can give a metal moments that are too large, or that the real one lacks, and can choose the wrong order."], "caution": "The crystal's structure or ground state is in some doubt; see the notes after the results.", "structure": {"cell": {"a": 9.53, "b": 6.537, "c": 5.198, "beta": 103.86}, "sites": [["Na", "2a", 0, 0, 0], ["Hg", "4i", 0.3289, 0, 0.7278], ["F", "4i", 0.1196, 0, 0.692], ["F", "4i", 0.458, 0, 0.2322], ["F", "8j", 0.174, 0.1968, 0.2497]], "relaxed_in": "r²SCAN+rVV10", "starting_structure": "a calculated one from the Alexandria database"}, "values": {"band_gap_eV": 0.0, "sizes_of_the_largest_moments_within_atomic_spheres_μB": {"Hg": 0.18}}, "ground_state": {"method": "r²SCAN+rVV10", "program": "dft", "energy_above_hull_meV_per_atom": 44, "band_gap_eV": 0.0, "band_gap_with_spin_orbit_eV": 0.0, "magnetic_order": "antiferromagnetic", "kind_of_order_is_decided_in_this_method": false}, "notes_on_the_results": {"notes": ["The remaining notes are on the crystal's structure and ground state.", "The magnetic order is undecided, since the lowest states are too close to rank with confidence.", "The ground state's Fermi level lies about 0.3 eV above a gap of about 1.4 eV, with 2 electrons between them for every 22 atoms."]}, "run_times": {"this_property": ["HSE06 single point with band energies (22 atoms, 48 k-points, bands at 8 k-points, spin-polarised): 63 s on 16 vCPUs (AMD EPYC)."]}}